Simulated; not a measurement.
{"material": "amorphous Be₀.₈Ta₀.₂O₁.₃ on GaN", "family": "amorphous insulators on GaN and silicon carbide", "design": {"channel": "GaN", "host": "Be", "guest": "Ta", "share": 0.2, "nitrogen": 0}, "what": "one cell of amorphous Be₀.₈Ta₀.₂O₁.₃", "formula": "Be48Ta12O78", "method": "Quenched from the melt with the learned potential PET-MAD, which also gave the vibrations, and relaxed with its cell in r²SCAN (our DFT code). The gap with vibrations is from one snapshot, so its difference from the gap at rest is noisy. A gap is at Γ. It passes over one filled level for every 20 anions, and up to as many empty ones that are spread over fewer than ten atoms. The optical permittivity is from r²SCAN in VASP.", "check_against_measurements": {"summary": "Barriers for holes were compared with 18 photoemission values from three groups, mostly of simple oxides on GaN. A change of insulator within one group's values was 0.63 eV off, against 1.03 eV for predicting no change, but among the metal oxides alone it was hardly better than predicting no change. Barriers for electrons failed the same check (1.6 eV off, no better than no change), and oxynitrides, the interface's own dipole and the other properties are unchecked.", "properties": {"barrier for holes": {"bar": "missed, with an error in a change of 0.63 eV, where 0.5 was allowed and predicting no change gives 1.03", "least_change_taken_as_resolved": "0.65 eV"}}, "failed": {"barrier for electrons": "an error in a change of 1.63 eV, against a bar of 0.50 and 1.60 for predicting no change"}}, "known_limit": "Against 12 measured cases on GaN and SiC, ten of this method's conduction edges were within about 0.8 eV, as often high as low. MgO's was about 3 eV too low, and that of an oxide of Al and Ti 1.5 eV too high. So a change in the barrier for electrons between insulators was no better than predicting none.", "caveats": ["By our own rule, a cell is partly crystallised if its cations' strongest Bragg peak is over half a perfect crystal's. Glassy ones have 0.15 to 0.4 of it, and some lie between.", "The hybrid's gaps of these glasses can miss those of real films by about 2 eV either way. Silica's is 9.9 eV against a measured 8.9 (Afanas'ev and Stesmans, 2000), and MgO's barriers on GaN are 2.3 eV for holes and 0.1 for electrons, against a measured 1.2 and 2.8 (Supardan and colleagues, 2019)."], "quench_ps": 14.7, "partly_crystallised": false, "density_g_cm3": 4.513, "optical_permittivity_zz": 3.188, "gap_ev": {"r2scan": 4.665, "hse06": 5.826, "dielectric_dependent_pbe0": 7.236, "dielectric_dependent_pbe0_with_vibrations": 6.954}, "cations": {"Be": {"anions_around": 3.667, "median_bond_angstrom": 1.616}, "Ta": {"anions_around": 5.583, "median_bond_angstrom": 1.963}}, "largest_force_left_ev_angstrom": 0.008, "structure_from_learned_potential": {"lattice_angstrom": [[11.26, 0.0, 0.0], [0.0, 11.26, 0.0], [0.0, 0.0, 11.26]], "sites_fractional": [["O", 0.6446, 0.2843, 0.7243], ["Be", 0.7787, 0.4071, 0.193], ["Be", 0.9384, 0.2135, 0.8478], ["Be", 0.5976, 0.2371, 0.6016], ["O", 0.7329, 0.7594, 0.7633], ["O", 0.5051, 0.847, 0.7764], ["Be", 0.9662, 0.8507, 0.6428], ["Be", 0.6889, 0.5718, 0.9188], ["O", 0.2445, 0.4751, 0.9419], ["Ta", 0.6373, 0.6138, 0.5135], ["O", 0.0459, 0.3231, 0.8632], ["O", 0.3504, 0.6541, 0.8035], ["Ta", 0.0412, 0.1572, 0.1081], ["Be", 0.595, 0.9971, 0.5021], ["O", 0.3003, 0.4174, 0.4135], ["Be", 0.9133, 0.4982, 0.2972], ["O", 0.7097, 0.943, 0.1693], ["Ta", 0.1547, 0.8378, 0.8533], ["O", 0.2296, 0.8437, 0.4979], ["Be", 0.719, 0.3215, 0.9673], ["O", 0.0649, 0.5475, 0.8], ["O", 0.0805, 0.973, 0.8896], ["O", 0.1553, 0.6187, 0.4213], ["Be", 0.0664, 0.6847, 0.0854], ["O", 0.4582, 0.9969, 0.5641], ["Be", 0.5771, 0.3542, 0.8329], ["O", 0.5962, 0.9811, 0.3597], ["Be", 0.52, 0.9072, 0.6544], ["Ta", 0.5258, 0.3074, 0.1145], ["Be", 0.2854, 0.1648, 0.1215], ["Be", 0.4156, 0.4737, 0.3528], ["Be", 0.8905, 0.6028, 0.0654], ["O", 0.4339, 0.2456, 0.6044], ["O", 0.7763, 0.6456, 0.9953], ["O", 0.1556, 0.6722, 0.1973], ["O", 0.5675, 0.6315, 0.8843], ["O", 0.7428, 0.7317, 0.2246], ["O", 0.2805, 0.2736, 0.7943], ["O", 0.1822, 0.6394, 0.6247], ["Ta", 0.614, 0.8295, 0.2804], ["Be", 0.0494, 0.638, 0.6953], ["O", 0.1312, 0.7148, 0.962], ["O", 0.0783, 0.3348, 0.0927], ["Be", 0.8558, 0.2423, 0.3262], ["Be", 0.0127, 0.455, 0.1249], ["Ta", 0.0099, 0.1901, 0.5566], ["O", 0.9512, 0.1352, 0.9702], ["Be", 0.674, 0.1758, 0.8332], ["Be", 0.3758, 0.8024, 0.8123], ["O", 0.0266, 0.5532, 0.0317], ["O", 0.3294, 0.0627, 0.3694], ["Be", 0.3513, 0.9845, 0.2551], ["Be", 0.8686, 0.5044, 0.6216], ["O", 0.9734, 0.2264, 0.2531], ["O", 0.9364, 0.6314, 0.3458], ["O", 0.2967, 0.8601, 0.2719], ["Be", 0.373, 0.9631, 0.9963], ["Be", 0.598, 0.7234, 0.7758], ["Be", 0.2851, 0.5923, 0.7021], ["O", 0.6716, 0.1058, 0.564], ["Be", 0.5672, 0.3691, 0.396], ["Ta", 0.4243, 0.5483, 0.9225], ["Be", 0.7719, 0.3698, 0.4653], ["O", 0.7048, 0.3394, 0.1073], ["Be", 0.0926, 0.3208, 0.242], ["O", 0.6467, 0.2945, 0.4738], ["O", 0.0558, 0.4559, 0.2736], ["O", 0.9273, 0.8688, 0.3135], ["Be", 0.9182, 0.684, 0.4909], ["O", 0.0064, 0.8034, 0.5171], ["O", 0.0336, 0.7798, 0.7413], ["Be", 0.8146, 0.8606, 0.807], ["O", 0.9755, 0.1731, 0.7128], ["O", 0.5009, 0.3585, 0.2758], ["Be", 0.371, 0.3503, 0.7126], ["Be", 0.7495, 0.8095, 0.6303], ["O", 0.5023, 0.4618, 0.0474], ["Be", 0.251, 0.9084, 0.6132], ["Be", 0.5806, 0.9463, 0.8749], ["O", 0.7783, 0.7198, 0.5215], ["O", 0.1751, 0.1765, 0.4753], ["O", 0.1137, 0.9824, 0.3365], ["Ta", 0.3382, 0.1211, 0.5375], ["O", 0.4557, 0.417, 0.8101], ["O", 0.2454, 0.0437, 0.6426], ["O", 0.8638, 0.2519, 0.4834], ["O", 0.6444, 0.8469, 0.9624], ["Be", 0.7675, 0.357, 0.779], ["O", 0.1872, 0.1922, 0.2302], ["Be", 0.1176, 0.5711, 0.9257], ["O", 0.0743, 0.3666, 0.5445], ["O", 0.6433, 0.8981, 0.5961], ["O", 0.7589, 0.4876, 0.5372], ["O", 0.3601, 0.0365, 0.1273], ["Be", 0.0185, 0.9375, 0.245], ["Be", 0.9682, 0.9895, 0.9683], ["O", 0.8014, 0.2491, 0.8691], ["O", 0.1874, 0.1544, 0.0118], ["Be", 0.1484, 0.7297, 0.5145], ["Be", 0.4975, 0.0651, 0.0826], ["Be", 0.9954, 0.4328, 0.7914], ["O", 0.9596, 0.5974, 0.5946], ["O", 0.8673, 0.8963, 0.9366], ["O", 0.3612, 0.6562, 0.0422], ["Be", 0.085, 0.5996, 0.3059], ["Be", 0.7173, 0.0082, 0.6666], ["O", 0.4882, 0.8036, 0.1817], ["O", 0.8779, 0.4184, 0.7246], ["O", 0.8484, 0.9161, 0.6793], ["O", 0.3125, 0.8649, 0.9322], ["O", 0.3848, 0.5888, 0.2838], ["O", 0.8115, 0.3908, 0.3274], ["Ta", 0.1923, 0.4786, 0.518], ["O", 0.3006, 0.4623, 0.6524], ["Ta", 0.3274, 0.705, 0.1941], ["Ta", 0.2013, 0.3112, 0.9279], ["O", 0.5705, 0.1411, 0.1653], ["Be", 0.8906, 0.7425, 0.2629], ["Be", 0.1873, 0.1104, 0.3486], ["O", 0.7564, 0.1475, 0.3224], ["O", 0.3648, 0.2693, 0.0702], ["O", 0.9741, 0.0392, 0.5049], ["Be", 0.9872, 0.9183, 0.4315], ["O", 0.2694, 0.8401, 0.7251], ["O", 0.5908, 0.2536, 0.9389], ["Be", 0.2174, 0.8987, 0.3766], ["O", 0.5679, 0.6485, 0.6517], ["Be", 0.7311, 0.1744, 0.4568], ["O", 0.0147, 0.9891, 0.1193], ["Be", 0.6697, 0.0689, 0.2495], ["O", 0.4927, 0.0122, 0.9609], ["O", 0.9362, 0.7329, 0.1223], ["O", 0.6969, 0.4395, 0.8799], ["O", 0.8734, 0.4948, 0.156], ["O", 0.57, 0.7306, 0.4072], ["O", 0.5331, 0.4936, 0.4415], ["O", 0.6664, 0.0379, 0.7965], ["Ta", 0.769, 0.8162, 0.0552]]}, "structure_after_r2scan": {"lattice_angstrom": [[11.2, 0.11, 0.027], [0.11, 11.212, -0.224], [0.027, -0.224, 11.291]], "sites_fractional": [["O", 0.6486, 0.2835, 0.7224], ["Be", 0.7807, 0.4069, 0.1923], ["Be", 0.9429, 0.2134, 0.8488], ["Be", 0.5989, 0.2376, 0.5997], ["O", 0.7312, 0.7602, 0.7629], ["O", 0.5026, 0.8495, 0.7748], ["Be", 0.9628, 0.8451, 0.6504], ["Be", 0.6864, 0.5726, 0.9196], ["O", 0.2466, 0.4728, 0.9418], ["Ta", 0.6339, 0.6118, 0.5149], ["O", 0.0499, 0.3215, 0.8639], ["O", 0.3445, 0.6562, 0.8053], ["Ta", 0.0461, 0.1537, 0.1078], ["Be", 0.5943, 0.9964, 0.5027], ["O", 0.2982, 0.4163, 0.4121], ["Be", 0.9151, 0.4988, 0.2959], ["O", 0.7089, 0.9411, 0.1721], ["Ta", 0.1535, 0.8324, 0.8551], ["O", 0.2153, 0.8523, 0.4981], ["Be", 0.7198, 0.3238, 0.9649], ["O", 0.0699, 0.5438, 0.7973], ["O", 0.0764, 0.9687, 0.8918], ["O", 0.1556, 0.6206, 0.4216], ["Be", 0.0671, 0.6852, 0.0865], ["O", 0.4576, 0.9956, 0.5651], ["Be", 0.5789, 0.3561, 0.8298], ["O", 0.5949, 0.982, 0.3614], ["Be", 0.5185, 0.9071, 0.6537], ["Ta", 0.527, 0.3082, 0.1091], ["Be", 0.2887, 0.1675, 0.1222], ["Be", 0.4129, 0.4704, 0.3507], ["Be", 0.8897, 0.6024, 0.0669], ["O", 0.4375, 0.2482, 0.6048], ["O", 0.7745, 0.6442, 0.9968], ["O", 0.1538, 0.677, 0.2004], ["O", 0.5658, 0.6349, 0.8848], ["O", 0.7463, 0.7327, 0.2278], ["O", 0.2867, 0.2705, 0.7938], ["O", 0.1817, 0.6418, 0.6246], ["Ta", 0.6129, 0.8252, 0.2854], ["Be", 0.0486, 0.634, 0.6958], ["O", 0.131, 0.7129, 0.9639], ["O", 0.0811, 0.3322, 0.0904], ["Be", 0.8583, 0.2399, 0.3241], ["Be", 0.015, 0.4539, 0.122], ["Ta", 0.0105, 0.189, 0.5548], ["O", 0.9527, 0.137, 0.9721], ["Be", 0.6752, 0.1763, 0.8307], ["Be", 0.3733, 0.8056, 0.8092], ["O", 0.0277, 0.5511, 0.0309], ["O", 0.3405, 0.0743, 0.3702], ["Be", 0.3553, 0.9866, 0.26], ["Be", 0.8696, 0.4998, 0.6225], ["O", 0.9772, 0.228, 0.2515], ["O", 0.9357, 0.6334, 0.3458], ["O", 0.3095, 0.86, 0.2838], ["Be", 0.3686, 0.9673, 0.9966], ["Be", 0.5964, 0.7255, 0.7773], ["Be", 0.2818, 0.5909, 0.7029], ["O", 0.6745, 0.1042, 0.5617], ["Be", 0.5645, 0.3649, 0.3944], ["Ta", 0.4232, 0.5513, 0.9219], ["Be", 0.7705, 0.3682, 0.4632], ["O", 0.7055, 0.3412, 0.1047], ["Be", 0.0998, 0.3232, 0.2394], ["O", 0.6455, 0.2923, 0.4716], ["O", 0.0588, 0.4585, 0.2715], ["O", 0.9353, 0.8707, 0.3166], ["Be", 0.9163, 0.6775, 0.492], ["O", 0.9983, 0.7982, 0.5228], ["O", 0.0281, 0.774, 0.7457], ["Be", 0.8106, 0.8629, 0.8094], ["O", 0.9789, 0.1731, 0.7105], ["O", 0.4996, 0.3572, 0.2734], ["Be", 0.3715, 0.3502, 0.7106], ["Be", 0.7472, 0.8072, 0.6319], ["O", 0.4988, 0.4631, 0.0452], ["Be", 0.2431, 0.9152, 0.6162], ["Be", 0.5772, 0.9501, 0.874], ["O", 0.7767, 0.7146, 0.5236], ["O", 0.1756, 0.1755, 0.477], ["O", 0.1294, 0.995, 0.3172], ["Ta", 0.3394, 0.1226, 0.5404], ["O", 0.4569, 0.4189, 0.8059], ["O", 0.2449, 0.0509, 0.6462], ["O", 0.8639, 0.2515, 0.4813], ["O", 0.6418, 0.8524, 0.9612], ["Be", 0.7711, 0.3554, 0.7785], ["O", 0.1951, 0.2038, 0.2313], ["Be", 0.1193, 0.5682, 0.9251], ["O", 0.0713, 0.3657, 0.543], ["O", 0.643, 0.8974, 0.5953], ["O", 0.7572, 0.485, 0.5411], ["O", 0.3615, 0.0355, 0.1325], ["Be", 0.0208, 0.9457, 0.2482], ["Be", 0.964, 0.9878, 0.9728], ["O", 0.8046, 0.2492, 0.8676], ["O", 0.1937, 0.1476, 0.0115], ["Be", 0.1457, 0.7317, 0.5159], ["Be", 0.497, 0.0633, 0.0844], ["Be", 0.0005, 0.4286, 0.7901], ["O", 0.9614, 0.5903, 0.5923], ["O", 0.8635, 0.8964, 0.9384], ["O", 0.3567, 0.6602, 0.0435], ["Be", 0.0861, 0.6018, 0.306], ["Be", 0.7171, 0.0078, 0.6658], ["O", 0.4939, 0.7935, 0.1805], ["O", 0.8803, 0.4176, 0.7256], ["O", 0.8461, 0.916, 0.6828], ["O", 0.3106, 0.8664, 0.9322], ["O", 0.3829, 0.5833, 0.2814], ["O", 0.8118, 0.3913, 0.3262], ["Ta", 0.1873, 0.4794, 0.5176], ["O", 0.2959, 0.4594, 0.6517], ["Ta", 0.3277, 0.7042, 0.1991], ["Ta", 0.2073, 0.3071, 0.9295], ["O", 0.5734, 0.1424, 0.1618], ["Be", 0.8925, 0.7445, 0.2624], ["Be", 0.197, 0.1195, 0.3443], ["O", 0.76, 0.1438, 0.3192], ["O", 0.3651, 0.2695, 0.0655], ["O", 0.9754, 0.0358, 0.5007], ["Be", 0.9699, 0.9083, 0.4435], ["O", 0.2653, 0.8432, 0.7231], ["O", 0.5914, 0.2558, 0.935], ["Be", 0.2133, 0.9023, 0.3755], ["O", 0.5626, 0.6496, 0.6529], ["Be", 0.7329, 0.1711, 0.4543], ["O", 0.0074, 0.9883, 0.1194], ["Be", 0.6698, 0.0674, 0.247], ["O", 0.4863, 0.0183, 0.9587], ["O", 0.9356, 0.734, 0.1224], ["O", 0.6955, 0.4397, 0.8798], ["O", 0.8742, 0.4942, 0.1557], ["O", 0.5685, 0.7289, 0.4096], ["O", 0.5302, 0.4921, 0.4413], ["O", 0.6643, 0.0384, 0.7958], ["Ta", 0.7653, 0.8174, 0.0543]]}, "run_times": ["r²SCAN and HSE06 on the channel's crystal in our DFT code (4 atoms): 11 s on 16 vCPUs (Intel Xeon).", "melt, quench and vibrations of the glass with PET-MAD, 6 runs (138 atoms): 2,430 to 3,084 s each on 4 vCPUs (AMD EPYC).", "r²SCAN relaxation of the glass in our DFT code, 6 runs (138 atoms): 204 to 614 s each on 16 vCPUs (Intel Xeon).", "levels of the glass in our DFT code, once with HSE06 and twice with dielectric-dependent PBE0, 6 runs (138 atoms): 223 to 727 s each on 16 vCPUs (AMD EPYC, Intel Xeon).", "melt and quench of the insulator on the channel with PET-MAD, 10 runs (315 atoms): 1,153 to 2,003 s each on 16 vCPUs (AMD EPYC, Intel Xeon).", "r²SCAN relaxation of the stack in our DFT code, 10 runs (405 atoms): 455 to 844 s each on 16 vCPUs (Intel Xeon)."]}